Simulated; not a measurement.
{"material": "amorphous Si₆₄C₃₆ at 2.618 g/cm³", "family": "covalent amorphous films", "design": {"base": "Si", "second": "C", "second_percent": 36, "third": null, "third_percent": 0, "fourth": null, "fourth_percent": 0, "packing": 105}, "nominal_atomic_percent": {"C": 36.0, "Si": 64.0}, "method": "One cell of this glass, which learned potentials quenched from the melt and DFT then relaxed. One cell's values scatter about the glass's. Springs hindered gas molecules from forming while it was hot, and where there is Si they also hinder any O from bonding to C or H. The density is an input. So fast a quench leaves far more dangling bonds than a real film has, and the composition may really crystallise or unmix. VASP then calculated the cells in r²SCAN+rVV10 at one k-point, without spin. A cell counts as relaxed if no force is over 0.15 eV/Å. A learned potential proposes how the ions follow a strain or a field, and directions in which it slides are pinned. That can leave one cell's modulus a fifth too high. The moduli are Voigt's averages, an upper bound. Neighbours are counted within 0.4 Å of the sum of their covalent radii but not across four-membered rings, and their means are over the atoms other than hydrogen. The mean bond length averages each kind of bond's median, and leaves out bonds to hydrogen. The formation energy is from the elements' crystals and molecules, whose runs had their own cutoff and k-meshes, with no correction. The electrons' responses are plain r²SCAN's. The spectrum is of independent electrons on a finer mesh, with the empty bands raised by HSE06's shift. The index is at 633 nm, from ε∞ in a finite field, with that spectrum's dispersion. A defect's absorption can pull a cell's index below √ε∞.", "check_against_measurements": {"summary": "Against measurements on deposited films, at their measured densities, this method's mean error, and its root-mean-square error in a change, were: Young's modulus 15% high and 31% (9 cases, and 4 with no value); index 31% high and 76% (10 cases, and 7 with no value); dielectric constant κ 4% low and 23% (13 cases, and 1 with no value). Over amorphous materials of all sorts, they were 1% high and 2% for 50 bond lengths, and 1% high and 13% for 53 coordination numbers. The index did no better than predicting no change. No formation energy or thermal conductivity was compared.", "properties": {"Young's modulus": {"bar": "missed, with an error in a change of 31%, against a bar of 22% and 143% for predicting no change", "least_change_taken_as_resolved": "37%"}, "dielectric constant κ": {"bar": "missed, with an error in a change of 23%, against a bar of 15% and 40% for predicting no change", "least_change_taken_as_resolved": "27%"}, "mean bond length": {"bar": "missed, with an error in a change of 2.7% among films, against a bar of 2% and 22% for predicting no change", "least_change_taken_as_resolved": "4%"}, "mean coordination number": {"bar": "missed, with an error in a change of 13% (15% among films), against a bar of 10% and 69% for predicting no change", "least_change_taken_as_resolved": "17%"}}, "failed": {"refractive index": "an error in a change of 76%, against a bar of 3.5% and 18% for predicting no change"}}, "atoms_in_the_cell": {"C": 36, "Si": 64}, "density_g_per_cm3": 2.618, "youngs_modulus_gpa": 196.336, "mean_coordination": 3.86, "mean_bond_length_angstrom": 2.053, "formation_energy_ev_per_atom": 0.19, "pressure_gpa": -6.472, "static_dielectric_constant": 16.015, "refractive_index": 3.596, "bulk_modulus_gpa": 103.226, "shear_modulus_gpa": 82.983, "electronic_dielectric_constant": 11.296, "hse06_gap_between_levels_at_gamma_ev": 0.921, "failures": [], "structure_from_the_learned_potential": {"cubic_cell_side_angstrom": 11.225, "positions_angstrom": {"C": [[5.266, 2.282, 7.324], [4.597, 7.106, 9.365], [3.357, 0.596, 3.93], [2.872, 9.562, 1.628], [0.661, 5.075, 8.322], [5.159, 8.97, 3.563], [9.078, 4.407, 7.498], [6.322, 0.018, 5.106], [1.882, 7.777, 7.828], [8.408, 1.481, 3.124], [9.069, 4.212, 10.544], [8.19, 9.846, 3.203], [8.128, 4.445, 3.994], [6.278, 4.823, 6.192], [7.828, 1.69, 9.04], [5.602, 0.374, 2.081], [2.397, 7.476, 3.962], [7.094, 3.046, 1.2], [3.614, 4.923, 7.529], [5.511, 8.66, 0.551], [7.39, 7.101, 7.68], [7.532, 7.08, 2.271], [5.691, 2.705, 4.102], [2.952, 4.375, 10.41], [6.493, 4.598, 9.212], [5.232, 2.242, 10.585], [7.657, 7.282, 10.541], [8.094, 2.13, 6.01], [7.406, 7.385, 4.972], [5.435, 5.482, 0.566], [5.122, 5.811, 3.612], [10.09, 7.555, 7.366], [3.635, 3.192, 1.893], [2.24, 2.385, 8.31], [2.864, 6.287, 1.166], [4.565, 7.589, 6.26]], "Si": [[4.253, 7.447, 4.339], [3.949, 5.969, 10.792], [7.04, 8.456, 3.498], [7.116, 6.0, 3.694], [6.289, 6.74, 6.294], [9.34, 10.04, 4.75], [1.541, 5.997, 4.933], [3.616, 6.85, 7.718], [8.541, 0.942, 7.435], [6.332, 1.359, 0.643], [9.176, 6.045, 10.653], [5.445, 10.335, 8.386], [0.166, 2.516, 5.46], [2.18, 7.782, 2.075], [2.361, 4.183, 8.665], [6.493, 7.132, 0.76], [10.29, 8.934, 8.81], [2.437, 1.715, 5.266], [11.032, 8.335, 2.454], [10.823, 3.629, 7.692], [7.202, 10.372, 6.63], [0.725, 1.148, 1.77], [0.579, 6.637, 7.118], [5.377, 4.171, 7.694], [1.765, 0.948, 10.893], [0.24, 5.973, 10.001], [4.673, 10.492, 4.679], [1.64, 4.997, 0.422], [4.494, 1.764, 2.955], [4.058, 9.487, 6.627], [8.163, 3.662, 9.064], [7.287, 3.003, 3.083], [1.652, 9.404, 6.775], [9.338, 9.823, 1.658], [6.522, 6.589, 9.2], [1.168, 8.182, 9.585], [4.705, 8.866, 10.165], [8.078, 0.443, 10.547], [4.791, 9.676, 1.852], [2.562, 9.815, 10.942], [3.483, 1.687, 7.273], [2.075, 10.755, 2.937], [9.372, 6.72, 1.858], [10.918, 10.98, 7.761], [7.109, 0.124, 3.336], [3.052, 4.317, 5.782], [5.105, 4.359, 4.787], [9.548, 1.059, 1.57], [9.633, 4.612, 2.823], [4.296, 5.158, 2.005], [3.513, 2.699, 11.174], [8.935, 3.329, 0.875], [6.261, 1.775, 5.693], [8.024, 4.026, 5.942], [8.453, 8.191, 6.363], [1.697, 3.3, 2.107], [0.658, 1.653, 8.849], [8.983, 6.226, 8.021], [9.327, 1.329, 4.767], [5.877, 1.464, 8.942], [0.45, 4.234, 3.855], [8.541, 9.076, 10.561], [6.124, 3.948, 11.009], [1.224, 8.977, 4.407]]}}, "structure_relaxed_by_dft": {"cubic_cell_side_angstrom": 11.225, "positions_angstrom": {"C": [[5.257, 2.288, 7.313], [4.618, 7.1, 9.361], [3.342, 0.569, 3.912], [2.886, 9.562, 1.596], [0.668, 5.07, 8.325], [5.158, 8.963, 3.555], [9.082, 4.396, 7.524], [6.294, 0.05, 5.081], [1.914, 7.768, 7.817], [8.412, 1.488, 3.123], [9.039, 4.227, 10.573], [8.193, 9.855, 3.24], [8.122, 4.452, 4.005], [6.272, 4.834, 6.192], [7.828, 1.678, 9.066], [5.585, 0.367, 2.083], [2.41, 7.445, 3.961], [7.062, 3.037, 1.217], [3.62, 4.93, 7.536], [5.582, 8.703, 0.522], [7.422, 7.111, 7.674], [7.542, 7.082, 2.267], [5.671, 2.717, 4.102], [2.951, 4.389, 10.418], [6.488, 4.595, 9.207], [5.228, 2.246, 10.579], [7.693, 7.249, 10.533], [8.074, 2.157, 6.012], [7.422, 7.374, 4.968], [5.452, 5.498, 0.569], [5.129, 5.82, 3.612], [10.135, 7.533, 7.358], [3.627, 3.189, 1.9], [2.215, 2.394, 8.297], [2.87, 6.279, 1.156], [4.586, 7.602, 6.262]], "Si": [[4.265, 7.442, 4.335], [3.963, 5.975, 10.793], [7.034, 8.458, 3.496], [7.109, 6.005, 3.688], [6.3, 6.741, 6.289], [9.255, 10.068, 4.879], [1.533, 5.986, 4.924], [3.639, 6.847, 7.72], [8.511, 0.957, 7.435], [6.297, 1.366, 0.663], [9.226, 6.052, 10.765], [5.493, 10.321, 8.379], [0.144, 2.5, 5.469], [2.216, 7.771, 2.065], [2.369, 4.189, 8.684], [6.506, 7.134, 0.755], [10.306, 8.925, 8.832], [2.409, 1.658, 5.221], [11.068, 8.319, 2.461], [10.831, 3.599, 7.717], [7.182, 10.422, 6.584], [0.703, 1.142, 1.769], [0.629, 6.609, 7.114], [5.377, 4.184, 7.696], [1.756, 0.978, 10.882], [0.249, 5.987, 9.997], [4.664, 10.487, 4.659], [1.64, 5.002, 0.424], [4.478, 1.763, 2.957], [4.059, 9.5, 6.622], [8.15, 3.659, 9.087], [7.269, 3.009, 3.1], [1.657, 9.396, 6.758], [9.345, 9.779, 1.67], [6.534, 6.574, 9.202], [1.198, 8.177, 9.582], [4.743, 8.867, 10.135], [8.029, 0.434, 10.585], [4.811, 9.687, 1.836], [2.592, 9.827, 10.909], [3.446, 1.806, 7.203], [2.064, 10.732, 2.92], [9.382, 6.709, 1.899], [10.913, 10.956, 7.719], [7.091, 0.135, 3.324], [3.045, 4.291, 5.791], [5.089, 4.371, 4.782], [9.529, 1.024, 1.57], [9.626, 4.589, 2.835], [4.302, 5.164, 2.004], [3.511, 2.72, 11.177], [8.892, 3.338, 0.879], [6.241, 1.794, 5.679], [8.009, 4.041, 5.939], [8.484, 8.164, 6.342], [1.683, 3.297, 2.108], [0.637, 1.626, 8.848], [9.002, 6.216, 7.94], [9.297, 1.358, 4.792], [5.855, 1.464, 8.935], [0.442, 4.218, 3.862], [8.506, 9.065, 10.589], [6.132, 3.962, 11.018], [1.241, 8.956, 4.404]]}}, "run_times": ["melt and quenches on learned NEPs in LAMMPS, and an anneal on PET-MAD-S 1.6, 6 runs (100 atoms): 3,232 to 4,983 s each on 4 vCPUs (AMD EPYC).", "r²SCAN+rVV10 relaxation in VASP, 6 runs (100 atoms): 273 to 823 s each on 16 vCPUs (AMD EPYC).", "r²SCAN response to a field in VASP, 3 runs (100 atoms): 1,161 to 1,944 s each on 16 vCPUs (AMD EPYC).", "r²SCAN+rVV10 force constants in VASP, 3 runs (100 atoms): 406 to 523 s each on 16 vCPUs (AMD EPYC).", "r²SCAN+rVV10 elastic constants in VASP, 6 runs (100 atoms): 728 to 2,220 s each on 16 vCPUs (AMD EPYC, Intel Xeon).", "HSE06 levels in VASP, 4 runs (100 atoms): 61 to 176 s each on 16 vCPUs (AMD EPYC).", "r²SCAN optical spectrum in VASP, 4 runs (100 atoms): 308 to 465 s each on 16 vCPUs (AMD EPYC).", "r²SCAN response to a field in VASP, with no result: 61 s on 16 vCPUs (AMD EPYC)."]}